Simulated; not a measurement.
{"formula": "BaSrMgSi2O7", "space_group": "P2_1", "property": "piezoelectric response", "method": {"name": "r²SCAN, from the Berry phases and stresses of strained cells, the Born charges and the vibrations at Γ, at 0 K", "program": "dft", "known_error": "In our tests of r²SCAN on three crystals like wurtzite, d₃₃ was 2 to 20% from the measured one, and a soft crystal's coefficients, or those whose electrons' and atoms' parts largely cancel, can be much further off."}, "notes": ["The coefficients are the independent ones of one domain, in Voigt's notation, with x along a and y in the plane of a and b. e is for a held strain, and d for a free crystal. Both change sign in the inverted crystal.", "The remaining notes are on the crystal's structure and ground state.", "The gap in r²SCAN is typically 20 to 30% too narrow, by our tests."], "values": {"largest_longitudinal_e_C_per_m2": 0.18, "largest_longitudinal_d_pC_per_N": 1.4, "largest_shear_d_pC_per_N": 3.1, "size_of_hydrostatic_d_pC_per_N": 1.4, "largest_longitudinal_g_mV_m_per_N": 19.5, "largest_thickness_coupling_k2_percent": 0.3, "largest_shear_thickness_coupling_k2_percent": 0.4, "largest_clamped_film_e31f_C_per_m2": 0.18, "largest_harvesting_figure_GPa": 0.49, "e_C_per_m2": {"e14": -0.16, "e16": -0.06, "e21": -0.18, "e22": -0.17, "e23": -0.01, "e25": 0.05, "e34": -0.02, "e36": 0.07}, "d_pC_per_N": {"d14": -2.8, "d16": -1.5, "d21": -1.2, "d22": -1.1, "d23": 0.9, "d25": 1.1, "d34": -0.4, "d36": 1.7}, "elastic_constants_GPa": {"C11": 139, "C12": 59.3, "C13": 62.1, "C22": 152, "C23": 69.9, "C33": 158, "C44": 55.2, "C55": 46.1, "C66": 42.1, "C15": -2.4, "C25": 1.6, "C35": -2.9, "C46": 0.5}}, "structure": {"cell": {"a": 5.275, "b": 8.122, "c": 8.126, "beta": 90.91}, "sites": [["Ba", "2a", 0.0131, 0, 0.0881], ["Sr", "2a", 0.0042, 0.6662, 0.4162], ["Mg", "2a", 0.4979, 0.8335, 0.747], ["Si", "2a", 0.4446, 0.4708, 0.6016], ["Si", "2a", 0.4562, 0.1952, 0.8767], ["O", "2a", 0.2397, 0.6911, 0.1273], ["O", "2a", 0.2513, 0.9727, 0.4045], ["O", "2a", 0.2953, 0.4111, 0.4347], ["O", "2a", 0.3109, 0.0274, 0.8189], ["O", "2a", 0.3122, 0.642, 0.6613], ["O", "2a", 0.3357, 0.2551, 0.0503], ["O", "2a", 0.3492, 0.3333, 0.7404]], "relaxed_in": "r²SCAN", "starting_structure": "a calculated one from the Materials Project"}, "ground_state": {"method": "r²SCAN", "program": "dft", "energy_above_hull_meV_per_atom": 1, "magnetic_order": "none"}, "notes_on_the_results": {"notes": ["The longitudinal e is largest in size along (x, y, z) = (0.51, 0.86, 0.07), at −0.18 C/m². Of that, +0.02 comes from the electrons with the atoms held, and −0.20 from the atoms' shifts.", "A plate's most nearly longitudinal thickness vibration has a coupling k² of up to 0.3%, with the plate's normal along (x, y, z) = (0.59, 0.80, 0.08). Along it, the static permittivity with the cell held is 7.9, and the stiffness against stretching is 147 GPa. A shear thickness vibration's k² is up to 0.4%, with the normal along (x, y, z) = (−0.50, 0.71, 0.49). Its motion is along (x, y, z) = (0.68, −0.12, 0.72), with an e of 0.12 C/m² in size and a stiffness at zero field of 45.6 GPa. The static permittivity along that normal is 8.0.", "In a film that its substrate holds in the plane, the transverse coefficient e₃₁,f, which is the charge on its faces for a stretch in the plane, is up to 0.18 C/m² in size, with the film's normal along (x, y, z) = (0.96, 0.28, −0.05). With that normal, e₃₁,f is +0.18 C/m² for a stretch along (x, y, z) = (0.23, −0.66, 0.71), against −0.12 for one across that. Of the +0.18, −0.03 comes from the electrons with the atoms held, and +0.21 from the atoms' shifts. The harvesting figure e₃₁,f²/ε is up to 0.49 GPa, with the normal along (x, y, z) = (0.96, 0.26, −0.06), where the film's relative permittivity is 7.2.", "In size, the largest longitudinal d is 1.4 pC/N, along (x, y, z) = (0.67, 0.75, 0.00). The largest voltage coefficient g of a plate with electrodes on its faces, which is d over the free crystal's permittivity, both along its normal, is 19.5 mV m/N, along (x, y, z) = (0.71, 0.71, 0.01). The largest shear coefficient of any cut is 3.1 pC/N in size, with the field along (x, y, z) = (−0.93, 0.00, 0.37), and the shear in the plane normal to the field. The hydrostatic coefficient, which is the polarisation that an equal pressure on all sides gives, is 1.4 pC/N in size. For a field along the polar axis, in whichever sense gives the larger result, the least of the three principal strain coefficients is −1.1 pC/N."]}, "run_times": {"this_property": ["r²SCAN DFPT Γ-point phonons, permittivity and Born charges with their ground state (24 atoms, 24 k-points, further k-points of its own for the field's response): 59 s on 16 vCPUs (AMD EPYC).", "r²SCAN single point with Berry-phase polarisation, 5 runs (24 atoms, 45 k-points): 27 to 31 s each on 4 vCPUs (AMD EPYC), summing to 2.4 min.", "r²SCAN single point with Berry-phase polarisation, 4 runs (24 atoms, 45 k-points): 9 to 15 s each on 16 vCPUs (AMD EPYC), summing to 48 s.", "Together these used 38 vCPU-minutes."]}}